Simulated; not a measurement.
{"formula": "LaCuGa3", "space_group": "I-4m2", "property": "relaxed structure and formation energy", "method": {"name": "r²SCAN", "program": "dft", "known_error": "On alloys and other crystals with few anions or none in our tests, it missed measured formation enthalpies by 0.05 eV per atom and volumes by 1.5% on average. Its competing phases and elements may have used any of our builds. Put on one zero, their energies agreed within 0.13 meV per atom in nine of ten, but about one magnetic run in fifty ended in another state."}, "notes": ["A learned potential took the relaxation's first steps, and DFT finished it. No distortion of lower symmetry was looked for, except any that an order of spins or orbitals brings, so the crystal may be unstable against one.", "The hull is built from a list of measured and predicted phases of these elements, in the same method. Most of those were relaxed by a learned potential and then loosely by DFT, which in a few left the potential's cell as it was.", "In our tests the cohesive energies of 22 transition metals missed by 0.4 eV per atom on average, and a compound carries its elements' errors in proportion.", "The states at the Fermi level are averaged over about 0.1 eV.", "A label such as Ga1 counts that element's sites, in the structure's order.", "The formation energy is relative to double hcp La, fcc Cu and α-Ga.", "The relaxed crystal is itself among the listed phases, one from the Materials Project."], "values": {"formation_energy_eV_per_atom": -0.589, "energy_above_hull_meV_per_atom": 20, "cohesive_energy_eV_per_atom": 3.86, "band_gap_eV": 0.0, "states_at_fermi_level_per_eV_per_atom": 0.27, "unenhanced_sommerfeld_coefficient_mJ_per_K2_per_mol_of_atoms": 0.63, "density_g_per_cm3": 7.18, "volume_Å3_per_atom": 19.03, "magnetic_order": "none", "dimensions_of_bonding": 3, "is_polar": false, "nearest_neighbours_Å": {"Ga–Ga": 2.52, "Cu–Ga": 2.53, "La–Ga": 3.26}, "neighbours": {"La": "12 Ga (8 at 3.26 and 4 at 3.38 Å) and 4 Cu at 3.38 Å", "Cu": "8 Ga (4 at 2.53 and 4 at 3.01 Å) and 4 La at 3.38 Å [distorted cuboctahedron]", "Ga1": "4 Ga at 2.53 Å, 4 Cu at 3.01 Å and 4 La at 3.38 Å [distorted cuboctahedron]", "Ga2": "3 Ga (1 at 2.52 and 2 at 2.53 Å), 2 Cu at 2.53 Å and 4 La at 3.26 Å"}, "lowest_mixture_of_other_formulas": [{"formula": "La2Cu3Ga5", "space_group": "Ibam", "share_of_atoms": 0.5, "formation_energy_eV_per_atom": -0.555, "structure_is_from": "Alexandria"}, {"formula": "La2CuGa7", "space_group": "P4mm", "share_of_atoms": 0.5, "formation_energy_eV_per_atom": -0.595, "structure_is_by_analogy": true}], "energy_above_that_mixture_meV_per_atom": -13}, "measured": ["Measured on LaCuGa3 (I4mm): Sommerfeld coefficient 0.84 mJ/(K² mol of atoms) (from 2 to 7 K, from the heat capacity, on a polycrystal).", "Measured on LaCuGa3 (I4mm): band gap 0 eV (a metal, no gap).", "Measured on LaGa3Cu (I4mm): volume 19.17 Å³/atom (293 K, diffraction)."], "structure": {"cell": {"a": 4.252, "c": 10.526}, "sites": [["La", "2a", 0, 0, 0], ["Cu", "2c", 0, 0.5, 0.25], ["Ga", "2d", 0, 0.5, 0.75], ["Ga", "4e", 0, 0, 0.3802]], "relaxed_in": "r²SCAN", "before_relaxation": {"source": "a calculated one from the Materials Project", "space_group": "I-4m2", "cell": {"a": 4.254, "c": 10.52}, "sites": [["La", "2a", 0, 0, 0], ["Cu", "2c", 0, 0.5, 0.25], ["Ga", "2d", 0, 0.5, 0.75], ["Ga", "4e", 0, 0, 0.38]]}}, "notes_on_the_results": {"notes": ["The crystal lies 20 meV per atom above another structure of this formula, a measured one (COD 4344611) in space group I4mm. That structure has a formation energy of −0.608 eV per atom and 19.1 Å³ per atom, and is listed with 5 atoms in its primitive cell. On its own mesh of k-points, that structure's gap is zero in r²SCAN.", "No lower state came from starting with parallel spins."]}, "run_times": {"relaxation_and_ground_state": ["The learned potential PET-MAD, first guess at the structure, which DFT may not use (5 atoms): 13 s on 4 vCPUs (AMD EPYC).", "r²SCAN single point, 5 runs (5 atoms): from 8 s (128 k-points, spin-polarised) to 11 s (972 k-points) on 4 vCPUs, summing to 45 s.", "r²SCAN relaxation, 2 runs (5 atoms): 24 s (972 k-points, 4 steps) and 31 s (400 k-points, 5 steps) on 4 vCPUs (Intel Xeon).", "r²SCAN single point with band energies (5 atoms, 512 k-points, bands at 210 k-points): 24 s on 4 vCPUs (Intel Xeon).", "Together these used 9.1 vCPU-minutes."]}}